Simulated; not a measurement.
{"formula": "Sc5Rh4Au", "space_group": "P4/mmm", "property": "electric field gradients and quadrupole couplings", "method": {"name": "r²SCAN", "program": "dft", "known_error": "These runs use's own PAW data, which differ from the ground state's."}, "notes": ["The gradients are for atoms at rest. Vzz is the tensor's principal value of largest size. A coupling is the size of eQVzz/h, for the isotope's tabulated quadrupole moment Q (Stone, IAEA, INDC(NDS)-0833, 2021). A site's number counts its element's sites in the structure's order.", "Spin–orbit coupling is left out, which can move the gradients at and beside Au. In our tests it moved some heavy elements' by next to nothing, and Bi's in Bi₂Se₃ by over half."], "caution": "Some of these results are doubtful; see the notes after them.", "values": {"sites": {"Sc1": {"Vzz_1e21_V_per_m2": -0.44, "asymmetry": 0.0, "isotope": "45Sc", "quadrupole_coupling_size_MHz": 2.35, "highest_NQR_line_MHz": 0.503}, "Sc2": {"Vzz_1e21_V_per_m2": -0.72, "asymmetry": 0.0, "isotope": "45Sc", "quadrupole_coupling_size_MHz": 3.83, "highest_NQR_line_MHz": 0.82}, "Sc3": {"Vzz_1e21_V_per_m2": -0.73, "asymmetry": 0.0, "isotope": "45Sc", "quadrupole_coupling_size_MHz": 3.91, "highest_NQR_line_MHz": 0.837}, "Rh1": {"Vzz_1e21_V_per_m2": 0.96, "asymmetry": 0.0}, "Rh2": {"Vzz_1e21_V_per_m2": 0.93, "asymmetry": 0.0}, "Au": {"Vzz_1e21_V_per_m2": 2.02, "asymmetry": 0.0, "Vzz_axis": "along c", "isotope": "197Au", "quadrupole_coupling_size_MHz": 26.7, "highest_NQR_line_MHz": 13.3}}}, "structure": {"cell": {"a": 3.199, "c": 16.74}, "sites": [["Sc", "1a", 0, 0, 0], ["Sc", "2g", 0, 0, 0.1937], ["Sc", "2g", 0, 0, 0.3885], ["Rh", "2h", 0.5, 0.5, 0.0969], ["Rh", "2h", 0.5, 0.5, 0.2921], ["Au", "1d", 0.5, 0.5, 0.5]], "relaxed_in": "r²SCAN", "starting_structure": "a calculated one from the Alexandria database"}, "ground_state": {"method": "r²SCAN", "program": "dft", "energy_above_hull_meV_per_atom": 11, "magnetic_order": "none"}, "notes_on_the_results": {"notes": ["At Au, a coarser mesh of k-points changes the gradient by 8%.", "By Löwdin's projections in the DFT code, Au's d orbitals hold 9.62 electrons, and dxy + dx²−y² − (dxz + dyz)/2 − dz² is +0.01, with z along the axis of Vzz. These counts move charge from anions to cations, so they compare only between sites with like neighbours, and to about 0.03 electron. A positive imbalance makes Vzz more positive, but uneven p orbitals, which aren't counted, often outweigh it.", "The gradient at Au is less sure than the known error says. Those of linear gold(I) were 11 to 38% too small, and those of square-planar gold(III) up to 1.9 mm/s off, most of all where the measured one is near zero.", "At Sc1, Sc2, Sc3, Rh1 and Rh2, a coarser mesh of k-points may change the gradient by up to a quarter, or by 0.04 × 10²¹ V/m² where it is small."]}, "run_times": {"this_property": ["r²SCAN single point with electric field gradients (10 atoms, 2,352 k-points): 2.0 min on 4 vCPUs (Intel Xeon).", "r²SCAN single point with electric field gradients on a coarser k-mesh as a check (10 atoms, 1,176 k-points): 30 s on 4 vCPUs (Intel Xeon).", "r²SCAN single point (10 atoms, 484 k-points): 27 s on 4 vCPUs (AMD EPYC).", "Together these used 12 vCPU-minutes."]}}